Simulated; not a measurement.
{"material": "amorphous Y₀.₈Pr₀.₂O₁.₅ on monolayer MoS₂", "family": "amorphous insulators on monolayer channels", "design": {"channel": "MoS2", "host": "Y", "guest": "Pr", "share": 0.2, "nitrogen": 0}, "what": "one periodic stack of partly crystallised Y₀.₈Pr₀.₂O₁.₅ and monolayer MoS₂, with two interfaces", "formula": "Mo12Pr9Y35H8O70S24", "method": "A stack is periodic, with one perfect trigonal prismatic sheet of 12 formula units between the two faces of a film of the insulator. The film was melted and quenched alone by the learned potential PET-MAD, with every mass set to 25 u, and four hydrogens on each face, which extra anions balance (two H₂O in an oxide). Restraints kept it within 21 Å, the anions apart, and each hydrogen on an anion near its face. That potential, with D3's dispersion, laid the sheet on the film and set the stack's height. Then r²SCAN+rVV10 relaxed its atoms for up to about eight steps at Γ, and r²SCAN at one other k-point lined up the sheet and the film's middle by the potentials at their atoms. The insulator's edges are medians over 6 cells of the glass alone, which PET-MAD quenched and r²SCAN relaxed. They are from PBE0 with 1/ε∞ of exact exchange, in one snapshot of PET-MAD's zero-point and 300 K vibrations. The sheet is cut from the 2H crystal, as r²SCAN+rVV10 relaxes that. Its edges are the free sheet's in HSE06, each moved as spin–orbit coupling moves r²SCAN's. The code is our DFT code, but for the crystal, the spin–orbit shifts and the glass's ε∞, which are VASP's.", "check_against_measurements": {"summary": "This method failed its check, against 20 barriers for holes by photoemission on MoS₂ and WS₂ of one or more layers. A change of insulator was 1.31 eV off (root mean square), where 0.5 was allowed and predicting no change gives 1.28. The values were 1.0 eV off, and the worst, one each of TiO₂ and ZnO, 2.5 eV. Three changes of channel on silica were 0.95 eV off, against 0.57. Six conduction edges by internal photoemission were from 0.4 eV too low to 1.4 eV too high. These figures are from before hydrogen was tethered to the anions in the melt. The channel's gap, which the barrier for electrons subtracts, is unchecked, as are the density, the permittivity and the bonds.", "properties": {}}, "known_limit": "Where our DFT code holds a lanthanide's 4f shell in the core, it uses pslibrary's PAW files with an added f projector. That projector was set by agreement with VASP, so a repeat in VASP isn't wholly independent.", "caveats": ["The barriers rest on the dipoles of the film's faces, which the potential and the assumed amount of hydrogen set, and the standard errors leave that out. The potential feels no long-range field, and nothing keeps a film unpolarised. So a stack's barriers are for the film's middle, between faces whose own can differ by 2 eV. An insulator that is grown on a sheet may meet it quite differently, and its screening of the sheet's gap isn't included.", "A stack has a gap if r²SCAN gives it over 0.3 eV at its one k-point. The others are averaged in, and the mean is unsound if they are the majority.", "The learned potential treated Pr as La. DFT has Pr with its 4f shell in the core, so the edges leave out any 4f levels.", "By our own rule, a cell is partly crystallised if its cations' strongest Bragg peak is over half a perfect crystal's. Glassy ones have 0.15 to 0.4 of it, and some lie between.", "The hybrid's gaps of these glasses can miss those of real films by about 2 eV either way. Silica's is 9.9 eV against a measured 8.9 (Afanas'ev and Stesmans, 2000).", "The quick quench leaves defects in some films, such as molecules of water, or silicon with under four anions."], "this_stack": {"electron_barrier_ev": 3.062, "hole_barrier_ev": 0.282, "r2scan_gap_at_one_k_point_ev": 1.147}, "mean_of_all_stacks": {"electron_barrier_ev": 3.466, "hole_barrier_ev": -0.124, "percent_with_a_gap": 100.0}, "partly_crystallised": true, "strongest_bragg_peak_of_the_cations": 0.618, "closest_pair_across_without_hydrogen": {"atoms": "S–O", "angstrom": 2.64}, "hydrogens_on_no_anion": 0, "oxygens_with_two_or_more_hydrogens": 0, "quench_ps": 14.1, "structure_from_learned_potential": {"lattice_angstrom": [[11.0, 0.0, 0.0], [-5.5, 9.526, 0.0], [0.0, 0.0, 24.868]], "sites_fractional": [["Mo", 0.1676, 0.6513, 0.0525], ["S", 0.8363, 0.3179, 0.9912], ["S", 0.8354, 0.3186, 0.1168], ["Mo", 0.3352, 0.9857, 0.0537], ["S", 0.0005, 0.6504, 0.9906], ["S", 0.0024, 0.6508, 0.1159], ["Mo", 0.166, 0.1482, 0.0564], ["S", 0.8367, 0.8193, 0.9904], ["S", 0.8337, 0.8169, 0.116], ["Mo", 0.335, 0.4835, 0.054], ["S", 0.003, 0.1513, 0.9923], ["S", 0.9984, 0.1495, 0.1172], ["Mo", 0.5027, 0.8189, 0.0525], ["S", 0.1683, 0.4831, 0.9911], ["S", 0.1706, 0.4887, 0.1156], ["Mo", 0.5023, 0.3172, 0.0554], ["S", 0.1678, 0.9854, 0.992], ["S", 0.1677, 0.9817, 0.1177], ["Mo", 0.6704, 0.6515, 0.0522], ["S", 0.3325, 0.3108, 0.9952], ["S", 0.3353, 0.3191, 0.1183], ["Mo", 0.8348, 0.9842, 0.0537], ["S", 0.5018, 0.6503, 0.9905], ["S", 0.5052, 0.6515, 0.1139], ["Mo", 0.6699, 0.152, 0.0539], ["S", 0.3348, 0.8191, 0.9902], ["S", 0.3342, 0.8183, 0.1143], ["Mo", 0.8357, 0.4841, 0.0536], ["S", 0.503, 0.1528, 0.9918], ["S", 0.5035, 0.1512, 0.1168], ["Mo", 0.0014, 0.8169, 0.0538], ["S", 0.6667, 0.482, 0.9909], ["S", 0.6702, 0.4875, 0.1163], ["Mo", 0.0016, 0.3178, 0.0545], ["S", 0.6705, 0.9865, 0.9905], ["S", 0.6678, 0.9842, 0.116], ["Pr", 0.4823, 0.6168, 0.7577], ["Pr", 0.5661, 0.5958, 0.2385], ["O", 0.854, 0.888, 0.4223], ["Y", 0.4012, 0.3904, 0.6072], ["O", 0.4367, 0.4548, 0.3865], ["O", 0.679, 0.1118, 0.2762], ["O", 0.8645, 0.1624, 0.4003], ["O", 0.235, 0.9993, 0.7299], ["O", 0.6418, 0.6327, 0.8287], ["O", 0.6481, 0.4569, 0.2732], ["O", 0.7618, 0.0999, 0.648], ["Y", 0.8561, 0.3304, 0.8024], ["O", 0.6092, 0.877, 0.4853], ["O", 0.9698, 0.9098, 0.7841], ["Y", 0.3252, 0.4102, 0.4707], ["O", 0.4359, 0.266, 0.4782], ["O", 0.0639, 0.3432, 0.2184], ["Y", 0.3921, 0.2178, 0.733], ["O", 0.3625, 0.9497, 0.4629], ["O", 0.1028, 0.4325, 0.3301], ["Y", 0.1882, 0.3726, 0.8299], ["Y", 0.0602, 0.7684, 0.5634], ["O", 0.8823, 0.3873, 0.5873], ["Y", 0.5151, 0.896, 0.2827], ["O", 0.0417, 0.4454, 0.8521], ["O", 0.558, 0.3133, 0.5958], ["Pr", 0.6383, 0.0937, 0.4279], ["O", 0.9889, 0.21, 0.7836], ["O", 0.1526, 0.6516, 0.5281], ["O", 0.6565, 0.8746, 0.7528], ["O", 0.4251, 0.7261, 0.2179], ["Y", 0.0711, 0.0595, 0.5845], ["O", 0.4106, 0.0253, 0.242], ["Y", 0.3127, 0.1017, 0.41], ["O", 0.2146, 0.2758, 0.5527], ["Y", 0.3783, 0.7648, 0.5055], ["Y", 0.6851, 0.02, 0.5669], ["O", 0.0282, 0.6219, 0.3903], ["Y", 0.6158, 0.4276, 0.417], ["Y", 0.0176, 0.8454, 0.6974], ["O", 0.2791, 0.2571, 0.6704], ["O", 0.3589, 0.5673, 0.5477], ["O", 0.0832, 0.3574, 0.4724], ["O", 0.0416, 0.7738, 0.8643], ["Y", 0.3382, 0.9404, 0.6581], ["O", 0.9749, 0.5136, 0.2444], ["Y", 0.417, 0.1054, 0.5356], ["Y", 0.5189, 0.9684, 0.7687], ["O", 0.3361, 0.8926, 0.8209], ["O", 0.8024, 0.3598, 0.3352], ["O", 0.124, 0.7504, 0.6493], ["O", 0.3488, 0.6276, 0.8399], ["O", 0.0544, 0.9268, 0.5025], ["Y", 0.408, 0.6851, 0.6257], ["Y", 0.9852, 0.1103, 0.4581], ["Y", 0.1637, 0.6786, 0.8413], ["O", 0.214, 0.4802, 0.7512], ["Pr", 0.8439, 0.0004, 0.8218], ["O", 0.0487, 0.6778, 0.7649], ["Y", 0.1027, 0.4431, 0.555], ["O", 0.4915, 0.5708, 0.6645], ["Y", 0.869, 0.5744, 0.3116], ["O", 0.414, 0.1719, 0.827], ["O", 0.3557, 0.4104, 0.8932], ["Y", 0.7374, 0.2769, 0.6581], ["O", 0.5008, 0.8884, 0.3696], ["Pr", 0.7538, 0.7733, 0.5278], ["O", 0.7358, 0.4354, 0.818], ["Y", 0.1735, 0.9699, 0.8224], ["O", 0.9129, 0.8199, 0.6064], ["O", 0.7724, 0.3675, 0.4505], ["Y", 0.2611, 0.7609, 0.3865], ["O", 0.8658, 0.634, 0.5114], ["Pr", 0.2348, 0.3073, 0.3289], ["O", 0.1579, 0.8986, 0.3761], ["O", 0.5322, 0.2057, 0.3817], ["Y", 0.9662, 0.4024, 0.4081], ["O", 0.7029, 0.108, 0.8165], ["O", 0.5283, 0.1301, 0.7051], ["O", 0.2659, 0.7678, 0.2987], ["Y", 0.7586, 0.8683, 0.6744], ["O", 0.1882, 0.2043, 0.4183], ["Y", 0.1962, 0.9277, 0.2867], ["O", 0.7705, 0.6321, 0.3784], ["Y", 0.2027, 0.5589, 0.255], ["O", 0.1133, 0.1306, 0.8617], ["O", 0.9086, 0.3796, 0.7143], ["O", 0.9854, 0.0307, 0.6709], ["O", 0.353, 0.4815, 0.2657], ["Pr", 0.5706, 0.7106, 0.4017], ["Pr", 0.0666, 0.2658, 0.6961], ["Y", 0.1225, 0.5887, 0.7041], ["O", 0.583, 0.5719, 0.4773], ["O", 0.6364, 0.8122, 0.6006], ["Y", 0.8498, 0.6683, 0.801], ["O", 0.3989, 0.3822, 0.7851], ["O", 0.6367, 0.7805, 0.299], ["O", 0.3398, 0.6378, 0.4319], ["Y", 0.7406, 0.401, 0.5334], ["O", 0.4367, 0.9024, 0.5842], ["O", 0.1817, 0.4853, 0.6385], ["O", 0.3757, 0.7828, 0.7011], ["Y", 0.904, 0.2636, 0.2858], ["Y", 0.5707, 0.2358, 0.296], ["Pr", 0.8726, 0.9163, 0.3269], ["O", 0.6329, 0.1577, 0.5228], ["O", 0.0028, 0.1309, 0.2977], ["O", 0.7976, 0.7072, 0.716], ["Y", 0.9622, 0.759, 0.4333], ["O", 0.8891, 0.049, 0.5393], ["O", 0.3174, 0.1442, 0.3161], ["Y", 0.5401, 0.4133, 0.852], ["O", 0.9685, 0.8027, 0.2804], ["O", 0.2391, 0.0019, 0.593], ["H", 0.0988, 0.2819, 0.2087], ["H", 0.4231, 0.7654, 0.1835], ["H", 0.9459, 0.5086, 0.2076], ["H", 0.4326, 0.04, 0.2042], ["H", 0.4136, 0.6497, 0.8692], ["H", 0.1489, 0.1509, 0.8979], ["H", 0.3643, 0.4697, 0.9229], ["H", 0.4428, 0.1068, 0.8398]]}, "structure_after_r2scan": {"lattice_angstrom": [[11.0, 0.0, 0.0], [-5.5, 9.526, 0.0], [0.0, 0.0, 24.868]], "sites_fractional": [["Mo", 0.1309, 0.5949, 0.0445], ["S", 0.7998, 0.2627, 0.9821], ["S", 0.7987, 0.2641, 0.1082], ["Mo", 0.2973, 0.9298, 0.0453], ["S", 0.9653, 0.5965, 0.9813], ["S", 0.9646, 0.5941, 0.1075], ["Mo", 0.1304, 0.0942, 0.0481], ["S", 0.799, 0.7636, 0.9831], ["S", 0.7992, 0.7622, 0.1091], ["Mo", 0.2984, 0.4285, 0.0471], ["S", 0.965, 0.0951, 0.984], ["S", 0.9634, 0.0968, 0.1098], ["Mo", 0.4656, 0.7643, 0.0467], ["S", 0.1339, 0.4279, 0.9827], ["S", 0.1319, 0.4309, 0.1083], ["Mo", 0.4639, 0.2622, 0.0463], ["S", 0.1308, 0.9305, 0.9829], ["S", 0.1313, 0.9267, 0.1095], ["Mo", 0.6328, 0.5967, 0.046], ["S", 0.2944, 0.259, 0.9855], ["S", 0.2986, 0.262, 0.1105], ["Mo", 0.7978, 0.9291, 0.0467], ["S", 0.465, 0.5976, 0.9853], ["S", 0.4672, 0.5967, 0.1096], ["Mo", 0.6326, 0.0968, 0.0453], ["S", 0.299, 0.7635, 0.9823], ["S", 0.2949, 0.7625, 0.1075], ["Mo", 0.7989, 0.4294, 0.0447], ["S", 0.4649, 0.0969, 0.9826], ["S", 0.4654, 0.0956, 0.108], ["Mo", 0.9655, 0.762, 0.0455], ["S", 0.6295, 0.429, 0.9824], ["S", 0.633, 0.4294, 0.1083], ["Mo", 0.9655, 0.2635, 0.0459], ["S", 0.6321, 0.929, 0.9831], ["S", 0.6321, 0.9315, 0.1092], ["Pr", 0.4904, 0.637, 0.7645], ["Pr", 0.5618, 0.6075, 0.2428], ["O", 0.8611, 0.9092, 0.4256], ["Y", 0.3917, 0.4057, 0.6118], ["O", 0.4479, 0.4753, 0.3868], ["O", 0.6833, 0.1248, 0.2807], ["O", 0.8742, 0.188, 0.3986], ["O", 0.2517, 0.0095, 0.7334], ["O", 0.6603, 0.645, 0.8316], ["O", 0.6585, 0.4768, 0.2722], ["O", 0.8013, 0.1555, 0.6459], ["Y", 0.8756, 0.3397, 0.8069], ["O", 0.621, 0.9033, 0.4863], ["O", 0.9945, 0.9081, 0.791], ["Y", 0.3386, 0.4323, 0.4742], ["O", 0.4577, 0.2929, 0.4803], ["O", 0.0269, 0.3652, 0.2248], ["Y", 0.3944, 0.23, 0.7308], ["O", 0.3789, 0.9756, 0.4665], ["O", 0.1115, 0.4467, 0.3355], ["Y", 0.2014, 0.3708, 0.8297], ["Y", 0.0558, 0.7696, 0.5671], ["O", 0.8959, 0.44, 0.5906], ["Y", 0.5184, 0.9113, 0.2862], ["O", 0.06, 0.4436, 0.8586], ["O", 0.5542, 0.3344, 0.5987], ["Pr", 0.6457, 0.1157, 0.4338], ["O", 0.0097, 0.2239, 0.7813], ["O", 0.1658, 0.6737, 0.5295], ["O", 0.6701, 0.8827, 0.7491], ["O", 0.4297, 0.742, 0.2191], ["Y", 0.0769, 0.0669, 0.5868], ["O", 0.4163, 0.0429, 0.2435], ["Y", 0.3302, 0.1278, 0.413], ["O", 0.2251, 0.2799, 0.5529], ["Y", 0.3925, 0.7882, 0.5092], ["Y", 0.6985, 0.0407, 0.572], ["O", 0.0389, 0.6445, 0.3915], ["Y", 0.6295, 0.4535, 0.4179], ["Y", 0.0329, 0.855, 0.7054], ["O", 0.2654, 0.2588, 0.6716], ["O", 0.3614, 0.5796, 0.5517], ["O", 0.086, 0.375, 0.4775], ["O", 0.0753, 0.772, 0.8697], ["Y", 0.3457, 0.953, 0.6587], ["O", 0.0169, 0.5997, 0.2403], ["Y", 0.426, 0.1313, 0.5403], ["Y", 0.5369, 0.9878, 0.7649], ["O", 0.3637, 0.8987, 0.8207], ["O", 0.814, 0.3846, 0.3348], ["O", 0.1334, 0.7613, 0.6523], ["O", 0.3826, 0.6414, 0.8562], ["O", 0.0508, 0.9352, 0.5083], ["Y", 0.4221, 0.7059, 0.6284], ["Y", 0.9947, 0.1358, 0.46], ["Y", 0.1954, 0.6763, 0.8374], ["O", 0.2362, 0.5371, 0.7679], ["Pr", 0.8544, 0.001, 0.8098], ["O", 0.0674, 0.6922, 0.7674], ["Y", 0.1086, 0.467, 0.5581], ["O", 0.5143, 0.6007, 0.6702], ["Y", 0.8793, 0.5972, 0.3109], ["O", 0.4366, 0.1845, 0.8244], ["O", 0.3707, 0.4057, 0.8955], ["Y", 0.7505, 0.3131, 0.66], ["O", 0.5119, 0.9107, 0.3733], ["Pr", 0.7688, 0.8001, 0.5254], ["O", 0.758, 0.4442, 0.8268], ["Y", 0.2003, 0.9712, 0.8263], ["O", 0.9051, 0.817, 0.6087], ["O", 0.7798, 0.3842, 0.4528], ["Y", 0.2742, 0.7857, 0.3918], ["O", 0.8701, 0.6491, 0.5088], ["Pr", 0.2451, 0.3223, 0.3325], ["O", 0.1726, 0.9228, 0.3807], ["O", 0.5475, 0.2295, 0.3839], ["Y", 0.9772, 0.4289, 0.4129], ["O", 0.7194, 0.1187, 0.815], ["O", 0.5398, 0.1506, 0.7026], ["O", 0.2771, 0.7881, 0.304], ["Y", 0.7528, 0.8195, 0.6712], ["O", 0.2006, 0.2262, 0.4229], ["Y", 0.2053, 0.9478, 0.2913], ["O", 0.783, 0.6585, 0.3779], ["Y", 0.2013, 0.5744, 0.2628], ["O", 0.1423, 0.1389, 0.8605], ["O", 0.9204, 0.394, 0.7184], ["O", 0.9721, 0.0187, 0.6776], ["O", 0.3415, 0.4804, 0.2616], ["Pr", 0.5766, 0.7322, 0.4046], ["Pr", 0.0366, 0.2524, 0.6902], ["Y", 0.1326, 0.5979, 0.7057], ["O", 0.5909, 0.5956, 0.4781], ["O", 0.6431, 0.826, 0.599], ["Y", 0.8748, 0.6748, 0.8097], ["O", 0.4093, 0.3975, 0.7835], ["O", 0.6362, 0.7917, 0.3021], ["O", 0.3484, 0.6569, 0.4363], ["Y", 0.739, 0.4227, 0.535], ["O", 0.4509, 0.9196, 0.5877], ["O", 0.1923, 0.4868, 0.6424], ["O", 0.3909, 0.8018, 0.702], ["Y", 0.9036, 0.2584, 0.3018], ["Y", 0.5813, 0.2555, 0.2982], ["Pr", 0.8729, 0.923, 0.3309], ["O", 0.6439, 0.1808, 0.5296], ["O", 0.018, 0.1411, 0.3024], ["O", 0.8154, 0.7001, 0.7235], ["Y", 0.9739, 0.7809, 0.4347], ["O", 0.8993, 0.0675, 0.5413], ["O", 0.3324, 0.1659, 0.3194], ["Y", 0.5555, 0.422, 0.8489], ["O", 0.9798, 0.8273, 0.2855], ["O", 0.2416, 0.0083, 0.5945], ["H", 0.055, 0.3023, 0.2097], ["H", 0.4149, 0.7725, 0.1847], ["H", 0.9657, 0.5245, 0.2151], ["H", 0.4396, 0.0537, 0.2059], ["H", 0.4556, 0.6962, 0.8817], ["H", 0.189, 0.1736, 0.8947], ["H", 0.3957, 0.5037, 0.8976], ["H", 0.4799, 0.1319, 0.8371]]}, "definitions": "The barrier for holes is the channel's valence edge less the insulator's, and that for electrons is the insulator's conduction edge less the channel's. By our own rule, the glass's valence edge passes over one filled level for every 20 anions, which in oxides usually puts it 0.2 to 0.7 eV under the highest, and with nitrogen can put it further. Its conduction edge passes over up to as many empty levels that are spread over fewer than ten atoms.", "run_times": ["r²SCAN and HSE06 on the channel in our DFT code, 2 runs (3 to 12 atoms): 8 to 30 s each on 16 vCPUs (AMD EPYC, Intel Xeon).", "melt, quench and vibrations of the glass with PET-MAD, 6 runs (100 atoms): 2,038 to 2,684 s each on 4 vCPUs (AMD EPYC).", "r²SCAN relaxation of the glass in our DFT code, 6 runs (100 atoms): 202 to 702 s each on 16 vCPUs (AMD EPYC).", "levels of the glass in our DFT code, once with HSE06 and twice with dielectric-dependent PBE0, 6 runs (100 atoms): 234 to 413 s each on 16 vCPUs (AMD EPYC, Intel Xeon).", "melt and quench of the film with PET-MAD, 16 runs (122 atoms): 1,255 to 2,001 s each on 4 vCPUs (AMD EPYC).", "relaxation of the sheet on the film with PET-MAD and D3, 16 runs (158 atoms): 314 to 650 s each on 4 vCPUs (AMD EPYC, Intel Xeon).", "r²SCAN+rVV10 relaxation of the stack in our DFT code, 15 runs (158 atoms): 95 to 262 s each on 16 vCPUs (AMD EPYC, Intel Xeon).", "r²SCAN+rVV10 relaxation of the stack in our DFT code, with no result as it stopped with an error, 2 runs: 25 to 27 s each on 16 vCPUs (AMD EPYC)."]}